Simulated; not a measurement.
{"formula": "MgS", "space_group": "F-43m", "property": "relaxed structure and ground state", "method": {"name": "PBE", "program": "VASP 6.6.1", "in_general": "The crystal is relaxed with density functional theory in VASP, a plane-wave PAW code, using PBE, a GGA functional, with spin. DFT starts from a learned potential's guess (PET-MAD or PET-OMat) where that lies near the starting structure, and from the starting structure too where the guess goes far. A few collinear magnetic orders are tried wherever a moment survives, and the relaxation keeps the starting symmetry unless such an order lowers it. All this is at 0 K, for perfectly ordered crystals, without zero-point energy, spin–orbit coupling, a Hubbard U or long-range dispersion forces. VASP gives the energies, forces and stresses, and our own optimiser moves the atoms and the cell, with the stress corrected for the finite cutoff."}, "structure": {"cell": {"a": 5.7}, "sites": [["Mg", "4a", 0, 0, 0], ["S", "4c", 0.25, 0.25, 0.25]], "relaxed_in": "PBE", "starting_structure": "a calculated one from the Open Quantum Materials Database", "before_relaxation": {"space_group": "F-43m", "cell": {"a": 5.68}, "sites": [["Mg", "4a", 0, 0, 0], ["S", "4c", 0.25, 0.25, 0.25]]}}, "values": {"volume_Å3_per_atom": 23.15, "density_g_per_cm3": 2.02, "formation_energy_eV_per_atom": -1.42, "band_gap_eV": 3.36, "least_direct_gap_eV": 3.36, "magnetic_order": "none"}, "notes_on_the_results": {"notes": ["Relaxed MgS: space group F-43m, 2 atoms in the primitive cell, 23.15 Å³ per atom, 2.02 g/cm³", "Neighbours: Mg has 4 S at 2.47 Å [MgS₄ tetrahedron]. S has 4 Mg at 2.47 Å.", "Formation energy: −1.420 eV per atom, from hcp Mg (space group P6_3/mmc) and orthorhombic S₈ (space group Fddd).", "Magnetism: no moments survive from a start with parallel spins.", "Band gap (PBE): 3.36 eV, direct, at Γ."]}, "run_times": {"this_calculation": ["VASP, PBE single point, 2 runs (2 atoms): 6 s (432 k-points) and 7 s (5×5×5 k-mesh, spin-polarised, light settings) on 16 vCPUs (AMD EPYC).", "The learned potential PET-OMat, finite-difference Hessian to precondition DFT's relaxation (2 atoms): 7 s on 4 vCPUs (Intel Xeon).", "VASP, PBE relaxation (2 atoms, 5×5×5 k-mesh, 2 steps): 9 s on 16 vCPUs (AMD EPYC).", "VASP, PBE single point with band energies (2 atoms, 6×6×6 k-mesh, bands at 82 k-points): 17 s on 16 vCPUs (AMD EPYC).", "Together these used 11 vCPU-minutes."]}}